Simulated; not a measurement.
{"formula": "LiCdScBr6", "space_group": "P-31c", "property": "spin–orbit splittings at the band edges", "method": {"name": "r²SCAN with spin–orbit coupling", "program": "dft", "known_error": "In our tests on 11 semiconductors with no atom heavier than tellurium, r²SCAN's split-off energies were typically 5% under the measured ones (in Carrier and Wei, arXiv:cond-mat/0403409), while its gaps are usually too narrow, and its spin splittings have had only one test against measurement (Sakano et al., arXiv:1205.3005)."}, "notes": ["The bands, and so the gap, were made self-consistent with spin–orbit coupling, with no atom moved.", "The crystal has an inversion, which with time reversal keeps every level twofold, so no band's spins are split.", "The remaining notes are on the crystal's structure and ground state.", "The gap of a halide in r²SCAN+rVV10 is typically 25 to 35% too narrow, by our tests."], "caution": "Some of these results are doubtful; see the notes after them.", "values": {"r²SCAN_gap_without_the_coupling_eV": 3.24, "r²SCAN_gap_with_the_coupling_eV": 3.14, "valence_top_at": "Γ", "conduction_bottom_at": "Γ", "valence_spin_splitting_meV": 0, "valence_spin_splitting_coefficient_α_eV_Å": 0, "conduction_spin_splitting_meV": 0, "conduction_spin_splitting_coefficient_α_eV_Å": 0}, "structure": {"cell": {"a": 6.757, "c": 12.344}, "sites": [["Li", "2b", 0, 0, 0], ["Cd", "2c", "1/3", "2/3", 0.25], ["Sc", "2d", "2/3", "1/3", 0.25], ["Br", "12i", 0.0133, 0.348, 0.6251]], "relaxed_in": "r²SCAN+rVV10", "starting_structure": "a calculated one from the Alexandria database"}, "ground_state": {"method": "r²SCAN+rVV10", "program": "dft", "energy_above_hull_meV_per_atom": 32, "magnetic_order": "none"}, "notes_on_the_results": {"notes": ["Without the coupling, the valence edge at Γ has three levels within 103 meV. With it, the second pair of levels there lies 88 meV lower than the first, and the third 219 meV lower. The closest fit to one threefold level has a split-off energy of 156 meV. That doesn't count as a value, since without the coupling another level lies only 127 meV beyond them, and may be among those pairs.", "Without the coupling, the conduction edge isn't a threefold level that lies clear of the other bands, so it gets no split-off energy."]}, "run_times": {"this_property": ["r²SCAN single point, 2 runs (18 atoms): 11 s (32 k-points) and 21 s (108 k-points) on 4 vCPUs (Intel Xeon).", "r²SCAN single point with band energies (18 atoms, 32 k-points, bands at 24 k-points): 11 s on 16 vCPUs (Intel Xeon).", "r²SCAN single point with band energies (18 atoms, 32 k-points, bands at 9 k-points): 16 s on 4 vCPUs (Intel Xeon).", "r²SCAN+SOC single point with band energies (18 atoms, 32 k-points, with a search for the band edges over many further k-points): 25 s on 16 vCPUs (Intel Xeon).", "Together these used 13 vCPU-minutes."]}}